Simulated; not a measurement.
{"formula": "Ta5Ru6Ge", "space_group": "Immm", "property": "plasma frequency and Fermi velocity", "method": {"name": "r²SCAN", "program": "The DFT code and BoltzTraP2 26.3.1", "known_error": "In our tests on 28 metals, its plasma frequencies missed the measured ones by 13% in the median and were mostly too high, most of all in the magnets Fe and FeSn, at 1.7 and 2.6 times the measured."}, "notes": ["BoltzTraP2 interpolated the bands from 454 irreducible k-points. The sums over the Fermi surface are at 300 K, without spin–orbit coupling. The plasma frequency is Drude's, unscreened. All electrons are taken to have one mean free path λ, which isn't calculated. Correlations that make electrons heavier are left out."], "structure": {"cell": {"a": 4.293, "b": 6.711, "c": 12.769}, "sites": [["Ta", "2a", 0, 0, 0], ["Ta", "4i", 0, 0, 0.3267], ["Ta", "4j", 0.5, 0, 0.1515], ["Ru", "4h", 0, 0.2229, 0.5], ["Ru", "8l", 0, 0.2662, 0.1672], ["Ge", "2d", 0.5, 0, 0.5]], "relaxed_in": "r²SCAN", "starting_structure": "a calculated one from the Alexandria database"}, "values": {"plasma_frequency_eV": 3.2, "rms_fermi_velocity_1e5_m_per_s": 2.72, "resistivity_times_mean_free_path_1e-16_ohm_m2": 14.4, "lowest_plasma_frequency_eV": 2.7, "highest_plasma_frequency_eV": 3.92, "resistivity_times_mean_free_path_along_best_axis_1e-16_ohm_m2": 10.0, "resistivity_times_mean_free_path_along_worst_axis_1e-16_ohm_m2": 19.1}, "ground_state": {"method": "r²SCAN", "program": "dft", "energy_above_hull_meV_per_atom": 24, "magnetic_order": "none"}, "notes_on_the_results": {"notes": ["The plasma frequency is 3.92 eV along b, 2.85 along a and 2.70 along c, with a root mean square of 3.20. On their own k-mesh, these sums have 0.81 states per eV and atom at the Fermi level.", "The resistivity times λ is 10.0 × 10⁻¹⁶ Ω m² along b, 17.7 along a and 19.1 along c, with a harmonic mean of 14.4."]}, "run_times": {"this_property": ["r²SCAN single point with band energies, 5 runs (12 atoms, 243 k-points): from 14 s (bands at 192 k-points) to 23 s (bands at 320 k-points) on 16 vCPUs (AMD EPYC), summing to 1.7 min.", "BoltzTraP2, band interpolation and Boltzmann transport, 3 runs (12 atoms): from 3 s (7 bands, 454 irreducible k-points) to 4 s (7 bands, 192 irreducible k-points) on 4 vCPUs (Intel Xeon), summing to 11 s.", "Together these used 27 vCPU-minutes."]}}